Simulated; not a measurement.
{"formula": "Ca2SiS4", "space_group": "Pnma", "property": "Bader charges", "method": {"name": "r²SCAN, with Bader's analysis of the density", "program": "our DFT code", "known_error": "In our tests on over 100 crystals, our DFT code's and VASP's mean charges of an element differed by 0.01 e in the median, and by about 0.3 e at most, in perchlorates, where our DFT code's match a calculation with all the electrons."}, "notes": ["A Bader charge is not an oxidation state: in a salt it's usually smaller, and in an alloy it also counts how the atoms share the space.", "Our own script averages the atoms' charges, and gives any maximum of the density on a bond between two like atoms of a non-metal or metalloid to those atoms.", "The remaining notes are on the crystal's structure and ground state.", "The gap in r²SCAN is typically 20 to 30% too narrow, by our tests."], "caution": "The crystal's structure or ground state is in some doubt; see the notes after the results.", "structure": {"cell": {"a": 13.585, "b": 8.19, "c": 6.218}, "sites": [["Ca", "4a", 0, 0, 0], ["Ca", "4c", 0.227, 0.25, 0.4828], ["Si", "4c", 0.4067, 0.25, 0.9055], ["S", "4c", 0.0532, 0.25, 0.7223], ["S", "4c", 0.4074, 0.25, 0.2455], ["S", "8d", 0.167, 0.5438, 0.2688]], "relaxed_in": "r²SCAN", "starting_structure": "a calculated one from the Materials Project"}, "values": {"mean_charges_e": {"Ca": 1.55, "Si": 2.71, "S": -1.45}, "mean_basin_volumes_Å3": {"Ca": 13.8, "Si": 5.8, "S": 34.7}}, "ground_state": {"method": "r²SCAN", "program": "our DFT code", "energy_above_hull_meV_per_atom": 0, "magnetic_order": "none"}, "notes_on_the_results": {"notes": ["The remaining notes are on the crystal's structure and ground state.", "Learned potentials relaxed some other structures of this formula and put them higher, and DFT didn't calculate them, so one may still be lower."]}, "run_times": {"this_property": ["Our DFT code, r²SCAN single point with Bader charges (28 atoms, 60 k-points): 22 s on 16 vCPUs (AMD EPYC)."]}}